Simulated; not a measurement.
{"formula": "C12H8MnN2O4", "space_group": "C2/c", "property": "band gap and magnetic moments under pressure", "method": {"name": "r²SCAN+rVV10, from cells of slightly less and more volume with the shape and atoms relaxed, at 0 K", "program": "dft", "known_error": "In our tests of r²SCAN on nine mostly stiff crystals without moments, the gap's dE/d ln V was on average 1.0 eV from the measured one and its dE/dP 7 meV per GPa, though a soft crystal's error per GPa can be many times that, and those tests say nothing of a magnet's slopes."}, "notes": ["The remaining notes are on the crystal's structure and ground state.", "Without a U, the gap in r²SCAN+rVV10 of a compound with moments on an open d shell can be several times too narrow.", "r²SCAN+rVV10 can choose the wrong magnetic order, or give one to a crystal that really has none."], "caution": "The crystal's structure or ground state is in some doubt; see the notes after the results.", "structure": {"cell": {"a": 15.105, "b": 8.691, "c": 8.784, "beta": 115.67}, "sites": [["N", "8f", 0.0934, 0.2261, 0.1619], ["H", "8f", 0.0167, 0.1784, 0.5729], ["H", "8f", 0.0914, 0.0392, 0.8253], ["H", "8f", 0.2123, 0.2617, 0.3883], ["H", "8f", 0.2286, 0.4857, 0.9783], ["Mn", "4e", 0, 0.3836, 0.25], ["C", "8f", 0.0607, 0.1643, 0.0073], ["C", "8f", 0.1217, 0.0875, 0.9514], ["C", "8f", 0.1391, 0.3864, 0.6531], ["C", "8f", 0.1891, 0.2103, 0.2653], ["C", "8f", 0.2205, 0.0725, 0.0592], ["C", "8f", 0.2447, 0.3669, 0.7784], ["O", "8f", 0.0803, 0.4358, 0.7074], ["O", "8f", 0.1173, 0.3488, 0.5019]], "relaxed_in": "r²SCAN+rVV10", "starting_structure": "a measured one from the Crystallography Open Database"}, "values": {"gap_slope_with_pressure_meV_per_GPa": -131, "gap_slope_with_log_volume_eV": 2.17, "least_direct_gap_slope_with_log_volume_eV": 2.18, "log_moment_slope_with_log_volume": -0.01, "hydrostatic_bulk_modulus_GPa": 16.6}, "ground_state": {"method": "r²SCAN+rVV10", "program": "dft", "energy_above_hull_meV_per_atom": 212, "band_gap_eV": 1.6, "magnetic_order": "antiferromagnetic"}, "notes_on_the_results": {"notes": ["With 2% less and more volume (steps of 0.02 in ln V), and the shape and atoms relaxed, in the same magnetic order, the pressure changes by +0.36 and −0.30 GPa, which is a bulk modulus of 16.6 GPa. Each 1% of volume changes a by −0.19%, b by 0.97% and c by 0.14%, and the angles too.", "The r²SCAN+rVV10 gap changes by −42 meV when squeezed and by +44 meV when stretched, so dE/d ln V is 2.17 eV and dE/dP is −131.0 meV per GPa.", "The gap stays direct, so the least direct gap has nearly the same slope.", "The integral of the spin density's size, which is 0.18 μB per atom, changes by +0.01% when squeezed and by −0.02% when stretched, so d ln m/d ln V is −0.01.", "The remaining notes are on the crystal's structure and ground state.", "Its volume ends 7% smaller and its cell's b ends 7% shorter than in the measured structure from which it began."]}, "run_times": {"this_property": ["r²SCAN+rVV10 relaxation in a fixed cell, 7 runs (54 atoms, 96 k-points, spin-polarised): from 93 s (3 steps) to 5.5 min (8 steps) on 16 vCPUs (AMD EPYC), summing to 24 min.", "r²SCAN+rVV10 single point with band energies, 3 runs (54 atoms, 96 k-points, bands at 33 k-points, spin-polarised): 64 to 69 s each on 16 vCPUs (AMD EPYC), summing to 3.3 min.", "Together these used 7.2 vCPU-hours."]}}